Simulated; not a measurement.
{"formula": "Mg5Pt4Cu", "space_group": "P4/mmm", "property": "relaxed structure and formation energy", "method": {"name": "r²SCAN", "program": "our DFT code", "known_error": "On alloys and other crystals with few anions or none in our tests, it missed measured formation enthalpies by 0.05 eV per atom and volumes by 1.5% on average. Its competing phases and elements may have used any of our builds. Put on one zero, their energies agreed within 0.13 meV per atom in nine of ten, but about one magnetic run in fifty ended in another state."}, "notes": ["A learned potential took the relaxation's first steps, and DFT finished it. No distortion of lower symmetry was looked for, except any that an order of spins or orbitals brings, so the crystal may be unstable against one.", "The values with spin–orbit coupling rest on a further run, with no atom moved. All the others leave it out. In our tests on six compounds, our DFT code and VASP differed by 0.01 eV per atom on average in the coupling's effect on the formation energy.", "The hull is built from a list of measured and predicted phases of these elements, in the same method. Most of those were relaxed by a learned potential and then loosely by DFT, which in a few left the potential's cell as it was.", "In our tests the cohesive energies of 22 transition metals missed by 0.4 eV per atom on average, and a compound carries its elements' errors in proportion.", "The states at the Fermi level are averaged over about 0.1 eV.", "A label such as Mg1 counts that element's sites, in the structure's order.", "The formation energy is relative to hcp Mg, fcc Pt and fcc Cu.", "Our list of phases has no other structure of this formula, so none was compared."], "structure": {"cell": {"a": 3.002, "c": 17.064}, "sites": [["Mg", "1a", 0, 0, 0], ["Mg", "2g", 0, 0, 0.2017], ["Mg", "2g", 0, 0, 0.4014], ["Pt", "2h", 0.5, 0.5, 0.1012], ["Pt", "2h", 0.5, 0.5, 0.3032], ["Cu", "1d", 0.5, 0.5, 0.5]], "relaxed_in": "r²SCAN", "before_relaxation": {"source": "a calculated one from the Alexandria database", "space_group": "P4/mmm", "cell": {"a": 2.987, "c": 17.83}, "sites": [["Mg", "1a", 0, 0, 0], ["Mg", "2g", 0, 0, 0.2005], ["Mg", "2g", 0, 0, 0.3989], ["Pt", "2h", 0.5, 0.5, 0.1005], ["Pt", "2h", 0.5, 0.5, 0.3017], ["Cu", "1d", 0.5, 0.5, 0.5]]}}, "values": {"formation_energy_eV_per_atom": -0.738, "energy_above_hull_meV_per_atom": 36, "cohesive_energy_eV_per_atom": 4.26, "band_gap_eV": 0.0, "states_at_fermi_level_per_eV_per_atom": 0.23, "unenhanced_sommerfeld_coefficient_mJ_per_K2_per_mol_of_atoms": 0.54, "density_g_per_cm3": 10.42, "volume_Å3_per_atom": 15.38, "magnetic_order": "none", "formation_energy_with_spin_orbit_eV_per_atom": -0.707, "band_gap_with_spin_orbit_eV": 0.0, "states_at_fermi_level_with_spin_orbit_per_eV_per_atom": 0.23, "dimensions_of_bonding": 3, "is_polar": false, "nearest_neighbours_Å": {"Mg–Pt": 2.7, "Mg–Cu": 2.71}, "neighbours": {"Mg1": "8 Pt at 2.74 Å and 4 Mg at 3.00 Å", "Mg2": "8 Pt (4 at 2.73 and 4 at 2.74 Å) and 4 Mg at 3.00 Å", "Mg3": "4 Pt at 2.70 Å, 4 Cu at 2.71 Å and 4 Mg at 3.00 Å", "Pt1": "8 Mg (4 at 2.73 and 4 at 2.74 Å) and 4 Pt at 3.00 Å", "Pt2": "8 Mg (4 at 2.70 and 4 at 2.74 Å) and 4 Pt at 3.00 Å", "Cu": "8 Mg at 2.71 Å and 4 Cu at 3.00 Å"}, "shortest_distances_of_other_pairs_Å": {"Pt–Cu": 3.36}, "lowest_mixture_of_other_formulas": [{"formula": "MgPt", "space_group": "P4/mmm", "share_of_atoms": 0.467, "formation_energy_eV_per_atom": -0.912, "structure_is_by_analogy": true}, {"formula": "Mg3Pt2", "space_group": "C2/c", "share_of_atoms": 0.333, "formation_energy_eV_per_atom": -0.82, "structure_is_from": "our own calculations"}, {"formula": "Mg2PtCu3", "space_group": "R-3m", "share_of_atoms": 0.2, "formation_energy_eV_per_atom": -0.379, "structure_is_by_analogy": true}], "energy_above_that_mixture_meV_per_atom": 36}, "notes_on_the_results": {"notes": ["No lower state came from starting with parallel spins."]}, "run_times": {"relaxation_and_ground_state": ["The learned potential PET-MAD, first guess at the structure, which DFT may not use (10 atoms): 12 s on 4 vCPUs (AMD EPYC).", "Our DFT code, r²SCAN single point, 5 runs (10 atoms): from 9 s (196 k-points, light settings) to 17 s (512 k-points) on 4 vCPUs (AMD EPYC), summing to 68 s.", "Our DFT code, r²SCAN relaxation (10 atoms, 288 k-points, 5 steps): 9 s on 16 vCPUs (AMD EPYC).", "Our DFT code, r²SCAN single point with band energies (10 atoms, 324 k-points, bands at 169 k-points): 10 s on 16 vCPUs (AMD EPYC).", "Our DFT code, r²SCAN single point with density of states (10 atoms, 162 k-points, 1,296-point k-mesh for the density of states): 21 s on 4 vCPUs (AMD EPYC).", "Our DFT code, r²SCAN+SOC single point with density of states (10 atoms, 162 k-points, 1,296-point k-mesh for the density of states): 23 s on 16 vCPUs (AMD EPYC).", "Together these used 18 vCPU-minutes."]}}